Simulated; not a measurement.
{"formula": "C5H5ClN4", "space_group": "Cmce", "property": "effective masses", "method": {"name": "r²SCAN+rVV10 without spin–orbit coupling or phonons, as the bare bands' conductivity masses, averaged over each edge's carriers at 300 K", "program": "The DFT code and BoltzTraP2 26.3.1", "known_error": "We have no test on crystals of molecules or on bands as narrow as its electrons', whose masses depend strongly on the functional, and whose real carriers often hop as small polarons."}, "notes": ["A carrier's mass is the harmonic mean over directions.", "The distance to the next band is the least at one k-point, among the states within 0.1 eV of the edge.", "Coordinates of k are in the reciprocal axes of the conventional cell.", "The remaining notes are on the crystal's structure and ground state.", "In a crystal of molecules, the gap in r²SCAN+rVV10 was typically 35 to 45% narrower than by G₀W₀ in our tests."], "structure": {"cell": {"a": 6.29, "b": 9.784, "c": 21.352}, "sites": [["C", "8f", 0, 0.0136, 0.1167], ["C", "8f", 0, 0.0293, 0.1805], ["C", "8f", 0, 0.0873, 0.7811], ["C", "8f", 0, 0.2093, 0.4613], ["C", "8f", 0, 0.2243, 0.8644], ["H", "8f", 0, 0.0601, 0.3881], ["H", "8f", 0, 0.0776, 0.7304], ["H", "8f", 0, 0.0951, 0.0824], ["H", "8f", 0, 0.1309, 0.2006], ["H", "8f", 0, 0.1442, 0.5023], ["N", "8f", 0, 0.1157, 0.9049], ["N", "8f", 0, 0.157, 0.9657], ["N", "8f", 0, 0.164, 0.4014], ["N", "8f", 0, 0.2148, 0.803], ["Cl", "8f", 0, 0.1401, 0.6165]], "relaxed_in": "r²SCAN+rVV10", "starting_structure": "a measured one from the Crystallography Open Database"}, "values": {"electron_mass_mₑ": 3.4, "electron_masses_by_direction_mₑ": {"along c": 2.4, "along a": 2.9, "along b": 8.8}, "electron_density_of_states_mass_mₑ": 3.7, "effective_density_of_conduction_states_at_300_K_per_cm3": 1.8e+20, "conduction_bottom_at": "Γ", "distance_to_the_next_conduction_band_eV": 0.0, "hole_mass_mₑ": 2.7, "hole_masses_by_direction_mₑ": {"along a": 0.99, "along c": 17, "along b": 18}, "hole_density_of_states_mass_mₑ": 4.4, "effective_density_of_valence_states_at_300_K_per_cm3": 2.3e+20, "valence_top_at": "zone-boundary point k = (0, 1, 0)", "distance_to_the_next_valence_band_eV": 0.0}, "ground_state": {"method": "r²SCAN+rVV10", "program": "dft", "energy_above_hull_meV_per_atom": 263, "magnetic_order": "none"}, "run_times": {"this_property": ["r²SCAN+rVV10 single point with band energies, 5 runs (60 atoms, 16 k-points): from 29 s (bands at 30 k-points) to 76 s (bands at 320 k-points) on 16 vCPUs (Intel Xeon), summing to 4.8 min.", "BoltzTraP2, band interpolation and Boltzmann transport (60 atoms, 16 bands, 406 irreducible k-points): 7 s on 4 vCPUs (Intel Xeon).", "Together these used 76 vCPU-minutes."]}}